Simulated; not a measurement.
{"formula": "YMgScS4", "space_group": "Imma", "property": "spin–orbit splittings at the band edges", "method": {"name": "r²SCAN with spin–orbit coupling", "program": "dft", "known_error": "In our tests on 11 semiconductors with no atom heavier than tellurium, r²SCAN's split-off energies were typically 5% under the measured ones (in Carrier and Wei, arXiv:cond-mat/0403409), while its gaps are usually too narrow, and its spin splittings have had only one test against measurement (Sakano et al., arXiv:1205.3005)."}, "notes": ["The bands, and so the gap, were made self-consistent with spin–orbit coupling, with no atom moved.", "The crystal has an inversion, which with time reversal keeps every level twofold, so no band's spins are split.", "The remaining notes are on the crystal's structure and ground state.", "The gap in r²SCAN is typically 20 to 30% too narrow, by our tests."], "values": {"r²SCAN_gap_without_the_coupling_eV": 2.08, "r²SCAN_gap_with_the_coupling_eV": 2.06, "valence_top_at": "Γ", "conduction_bottom_at": "Γ", "valence_split_off_energy_eV": 0.094, "valence_spin_splitting_meV": 0, "valence_spin_splitting_coefficient_α_eV_Å": 0, "conduction_spin_splitting_meV": 0, "conduction_spin_splitting_coefficient_α_eV_Å": 0}, "structure": {"cell": {"a": 7.642, "b": 7.774, "c": 10.908}, "sites": [["Y", "4a", 0, 0, 0], ["Mg", "4e", 0, 0.25, 0.6256], ["Sc", "4c", 0.25, 0.25, 0.25], ["S", "8h", 0, 0.0197, 0.2496], ["S", "8i", 0.246, 0.25, 0.0124]], "relaxed_in": "r²SCAN", "starting_structure": "a calculated one from the Alexandria database"}, "ground_state": {"method": "r²SCAN", "program": "dft", "energy_above_hull_meV_per_atom": 16, "magnetic_order": "none"}, "notes_on_the_results": {"notes": ["Without the coupling, the valence edge at Γ has three levels within 40 meV. With it, the second pair of levels there lies 22 meV lower than the first, and the third 109 meV lower. That fits one threefold level which the crystal field has split, with a split-off energy of 94 meV, though the levels' orbitals weren't examined.", "Without the coupling, the conduction edge at Γ has three levels within 259 meV. With it, the second pair of levels there lies 218 meV higher than the first, and the third 259 meV higher. The closest fit to one threefold level has a split-off energy of 6.9 meV. That doesn't count as a value, since unrelated levels can fit so small an energy by chance."]}, "run_times": {"this_property": ["r²SCAN+SOC single point with band energies (14 atoms, 3×3×3 k-mesh, with a search for the band edges over many further k-points): 10 s on 16 vCPUs (AMD EPYC)."]}}